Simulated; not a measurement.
{"formula": "CdGa4As4S", "space_group": "R3m", "property": "point defect", "of": {"defect": "Ga vacancy", "site": ["Ga", "3a", 0, 0, 0.5984]}, "method": {"name": "r²SCAN supercell at one k-point, searched from several starting structures in PBEsol, corrected for its size, and set against HSE06's band edges", "program": "VASP 6.6.1, with our DFT code for the band edges and the permittivity, and pydefect 0.10.1 for the correction", "known_error": "This sort of defect wasn't checked systematically, but donors' levels deeper than 0.1 eV were 0.4 eV from measured ones on average, and anion vacancies' 0.6 eV, and localised holes were up to 0.8 eV too deep; formation energies were 0.5 eV off for Schottky and Frenkel pairs, nearly all in halides, and a like calculation of neutral oxygen vacancies was 0.8 eV off."}, "notes": ["At a charge of −1 or above, the vacancy's holes can bond the anions around it in many ways. So further starting structures brought those anions together, or moved one towards the empty site. The most promising new structures, if any, were also relaxed in r²SCAN, and count where it finds them clearly lower. A still lower one isn't ruled out."], "caution": "Some of these results are doubtful; see the notes after them.", "structure": {"cell": {"a": 4.02, "c": 49.762}, "sites": [["Cd", "3a", 0, 0, 0], ["Ga", "3a", 0, 0, 0.1997], ["Ga", "3a", 0, 0, 0.4016], ["Ga", "3a", 0, 0, 0.5984], ["Ga", "3a", 0, 0, 0.8006], ["As", "3a", 0, 0, 0.0521], ["As", "3a", 0, 0, 0.2492], ["As", "3a", 0, 0, 0.4512], ["As", "3a", 0, 0, 0.8502], ["S", "3a", 0, 0, 0.6447]], "relaxed_in": "r²SCAN", "starting_structure": "a calculated one from the Materials Project"}, "values": {"host_band_gap_eV": 1.24, "stable_charges": [-1, -2, -3], "further_charges_may_be_stable": true, "transition_levels": [{"charges": "-1/-2", "above_valence_band_eV": null, "below_conduction_band_eV": null}, {"charges": "-2/-3", "above_valence_band_eV": 0.97, "below_conduction_band_eV": 0.27, "kind": "hole localised at the defect"}], "formation_energy_with_fermi_level_at_valence_band_top_eV": {"-1": null, "-2": 3.17, "-3": 4.14}, "formation_energy_with_fermi_level_in_mid_gap_eV": 1.93, "growth_for_these_energies": {"favours_the_defect": "most", "chemical_potentials_from_elements_at_0_K_eV": {"Ga": -0.91}, "in_equilibrium_with": ["the phases into which the crystal would decompose, in its place", "elemental As", "solid GaAs from the Materials Project"]}, "opposite_growth": {"chemical_potentials_from_elements_at_0_K_eV": {"Ga": 0.0}, "in_equilibrium_with": ["the phases into which the crystal would decompose, in its place", "elemental Ga"], "adds_to_formation_energy_eV": 0.91}, "unpaired_electrons": {"-2": 1, "-3": 0}}, "ground_state": {"method": "r²SCAN", "program": "our DFT code", "energy_above_hull_meV_per_atom": 7, "magnetic_order": "none"}, "notes_on_the_results": {"notes": ["Charges from +1 to −3 were calculated, in a supercell of 70 atoms whose images lie 10.6 Å apart. There, at one mean-value k-point, away from Γ, VASP relaxed 23 defect structures with PBEsol, and then, with r²SCAN, the best at each charge that the defect held. A relaxation stops, often at its first step in the second functional, once it is predicted to gain under 4 meV more in the first or 8 meV in the second, and that gain is counted. One that runs out of steps may have up to 50 meV left. The size correction (after Kumagai and Oba) uses a static permittivity of 12.7 to 13.0 by axis. Of three sites it is on the one that is lowest at a charge of −3, by 0.22 and 1.01 eV in PBEsol. Its other charges were started only there, and on another site its levels may differ. Of the four sites that Ga has, only three were calculated.", "Aligned by the mean electrostatic potential, HSE06's valence-band top lies 0.17 eV below r²SCAN's, and its conduction-band bottom 0.22 eV above r²SCAN's, whose gap is 0.85 eV with the supercell's settings. Unless it is said below, a deep level stays put while those edges move, so its depth changes by that edge's shift.", "The level (−1/−2) isn't given: a further hole may well be held like the one before it, but this method can't show how deeply. At the level (−2/−3) the hole is localised on and around one As (one with 3 Ga neighbours). Its energy is taken from the orbital that it empties, in the distorted cell with that orbital filled, since r²SCAN would spread it out, and moves with the valence-band top from r²SCAN to HSE06. In our tests holes that spread this far over their neighbours came out 0.2 to 0.3 eV too deep in a cell of the usual size.", "At a charge of −3, its nearest S (at first 2.30 Å away) moves about 0.05 Å inwards, and its 3 nearest As (at first 2.45 Å away) move about 0.25 Å inwards. At a charge of +1, one As atom nearby moves 2.3 Å, into the empty site, and then has 1 S at 2.29 Å and 2 As at 2.51 Å. At a charge of −2 the defect has the localised hole. 26% of its orbital is on one As, with 28% in all on three more As nearby. The first As's 3 bonds to Ga, of 2.42 Å, lengthen by between 0.01 and 0.04 Å.", "These energies put the crystal 7 meV per atom above its competing phases of other formulas, which is within the functional's error, so it is taken as level with them, which narrows the chemical potentials' range or fixes them.", "The following capture's numbers are only for information, and aren't settled, since the carrier is loosely trapped, and in GaN such a one's emission came out 0.8 eV too low. At a charge of −2 the defect can capture an electron from the conduction-band bottom, which frees 0.27 eV. The atoms then move, by 2.5 amu^½ Å in mass-weighted distance, and give 0.25 eV to phonons, so the emission peaks at 0.02 eV. Of that relaxation, 0.09 eV is the correction for the cell's size, mostly for the ions' polarisation beyond it. The motion and its forces are only those within the cell. By the forces that set off that motion, the phonons' mean energy is 24 meV, and so the Huang–Rhys factor is 10. That makes the band 0.18 eV wide at half its height in the cold, and 0.27 eV at 300 K. The two states' parabolas cross 0.00 eV up, which is the classical barrier to capture without light. Any error in HSE06's gap passes into these energies.", "These further numbers aren't settled. By r²SCAN's own states, at +1, 0, −1, −2 and −3, without the trapped one, (0/−1) lies 0.58 eV inside the valence band, the metastable (−1/−2) lies 0.07 eV above the valence-band top and (+1/−2) lies 0.10 eV above the valence-band top. A carrier in a wide orbital is counted from its band edge there, and moves with it from r²SCAN to HSE06. The energy of so spread a hole depends on the cell. At its one k-point, the perfect crystal's highest filled level lies 0.21 eV below the valence-band top.", "Whether a charge more positive than −1 is stable isn't known, since that turns on an energy that this method can't give.", "These numbers aren't settled, and are only for information. With the Fermi level at the valence-band top, the formation energy came out at 2.99 eV at a charge of +1, 3.00 eV or less at 0 and 3.03 eV or less at −1. A bound isn't a run's energy, but that of the next charge with a weakly bound carrier added.", "At a charge of +1 it has in effect become As on Ga's site beside a vacancy of As. No barrier to that change was calculated, so a plain vacancy may persist, with other levels. Only the nearest neighbours are listed, so longer bonds may be left out.", "The remaining notes are on the crystal's structure and ground state.", "At its size, the gap in r²SCAN is typically 20 to 40% too narrow, by our tests, and can be under half the real one."]}, "run_times": {"this_property": ["Our DFT code, r²SCAN single point (10 atoms, 49 k-points): 11 s on 4 vCPUs (AMD EPYC).", "Our DFT code, HSE06 single point (10 atoms, 100 k-points): 47 min on 16 vCPUs (AMD EPYC).", "Our DFT code, r²SCAN single point with band energies (10 atoms, 100 k-points, bands at 4 k-points): 13 s on 4 vCPUs (AMD EPYC).", "Our DFT code, r²SCAN DFPT Γ-point phonons, permittivity and Born charges with their ground state (10 atoms, 121 k-points, 484-point k-mesh for the density and further k-points of its own for the field's response): 3.7 min on 16 vCPUs (AMD EPYC).", "pydefect, finite-size charge corrections, 29 runs: 2 to 4 s each on 4 vCPUs, summing to 80 s.", "Its runs, timed or not, include those on the perfect crystal, and any on an element, but not those behind its hull of competing phases."]}}